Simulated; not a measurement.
{"series": "Exchange of OtBu in M(OtBu)3 with H2O, in the gas", "what_changes": "the central atom, M", "about": "These values are gathered from the members' own records, and the series may have further members that aren't given here. A pair of members is compared in the methods that have both. The methods disagree on it if two put it in opposite orders, each by more than any stated margin, and it's otherwise too close to tell if one is within that margin. Signs are counted likewise. A percentage is null where the mean size is within the margin. Agreement between methods doesn't show that they're right.", "quantities": [{"quantity": "the reaction's enthalpy at 298 K, in kJ/mol", "methods_and_checks": ["Single points, in Gaussian bases, on PBE0-D3(BJ) structures, with shared vibrational and spin–orbit terms. CCSD(T) is in a triple-zeta basis, with MP2's correction to quadruple zeta. A member may never have been made. The check that follows covers only the members that are marked as within it. On 30 measured exchange enthalpies (nearly all the mean, per ligand, of replacing all of a centre's halides, methyls or hydrides with HF or water), ωB97M-V is off by a mean of 5 kJ/mol (11%), and passes the marks that were set beforehand."], "members": [{"member": "Sc(OtBu)3", "ωB97M-V": 8.6, "PBE0-D3(BJ)": 11.4, "r²SCAN-D4": 10.4, "ωB97M(2)": 12.0, "CCSD(T)": 15.3}, {"member": "Y(OtBu)3", "ωB97M-V": 6.4, "PBE0-D3(BJ)": 9.0, "r²SCAN-D4": 7.2, "ωB97M(2)": 9.1, "CCSD(T)": 12.1}, {"member": "La(OtBu)3", "ωB97M-V": 7.9, "PBE0-D3(BJ)": 12.1, "r²SCAN-D4": 10.3, "ωB97M(2)": 11.2, "CCSD(T)": 14.0}, {"member": "B(OtBu)3", "ωB97M-V": 1.9, "PBE0-D3(BJ)": -1.6, "r²SCAN-D4": -1.6, "ωB97M(2)": 0.8, "CCSD(T)": 2.6}, {"member": "Al(OtBu)3", "ωB97M-V": 4.8, "PBE0-D3(BJ)": 4.2, "r²SCAN-D4": 3.1, "ωB97M(2)": 4.0, "CCSD(T)": 4.7}, {"member": "Ga(OtBu)3", "ωB97M-V": 6.2, "PBE0-D3(BJ)": 4.6, "r²SCAN-D4": 4.7, "ωB97M(2)": 6.9, "CCSD(T)": 8.4}, {"member": "In(OtBu)3", "ωB97M-V": 8.4, "PBE0-D3(BJ)": 7.5, "r²SCAN-D4": 8.3, "ωB97M(2)": 10.1, "CCSD(T)": 12.3}, {"member": "P(OtBu)3", "ωB97M-V": 0.7, "PBE0-D3(BJ)": -2.0, "r²SCAN-D4": -2.7, "ωB97M(2)": 0.6, "CCSD(T)": 2.8}, {"member": "As(OtBu)3", "ωB97M-V": -0.7, "PBE0-D3(BJ)": -3.3, "r²SCAN-D4": -4.6, "ωB97M(2)": 0.0, "CCSD(T)": 2.6}, {"member": "Sb(OtBu)3", "ωB97M-V": 2.0, "PBE0-D3(BJ)": 0.6, "r²SCAN-D4": -0.3, "ωB97M(2)": 3.3, "CCSD(T)": 6.3}, {"member": "Bi(OtBu)3", "ωB97M-V": 1.9, "PBE0-D3(BJ)": 1.4, "r²SCAN-D4": 0.3, "ωB97M(2)": 4.4}], "agreement": {"margin": 4.0, "all methods": {"on_each_member's_sign": {"agree": 5, "disagree": 0, "too_close_to_tell": 6}, "on_each_pair's_order": {"agree": 23, "disagree": 0, "too_close_to_tell": 32}}, "PBE0-D3(BJ) against ωB97M-V": {"on_each_member's_sign": {"agree": 6, "disagree": 0, "too_close_to_tell": 5}, "on_each_pair's_order": {"agree": 25, "disagree": 0, "too_close_to_tell": 30}, "mean_difference": -0.382, "mean_absolute_difference_as_percent_of_the_mean_size": 47.3, "mean_absolute_difference_in_changes_between_members_as_percent_of_their_mean_size": null}, "r²SCAN-D4 against ωB97M-V": {"on_each_member's_sign": {"agree": 5, "disagree": 0, "too_close_to_tell": 6}, "on_each_pair's_order": {"agree": 27, "disagree": 0, "too_close_to_tell": 28}, "mean_difference": -1.18, "mean_absolute_difference_as_percent_of_the_mean_size": 46.5, "mean_absolute_difference_in_changes_between_members_as_percent_of_their_mean_size": null}, "ωB97M(2) against ωB97M-V": {"on_each_member's_sign": {"agree": 5, "disagree": 0, "too_close_to_tell": 6}, "on_each_pair's_order": {"agree": 23, "disagree": 0, "too_close_to_tell": 32}, "mean_difference": 1.3, "mean_absolute_difference_as_percent_of_the_mean_size": 37.0, "mean_absolute_difference_in_changes_between_members_as_percent_of_their_mean_size": null}, "CCSD(T) against ωB97M-V": {"on_each_member's_sign": {"agree": 6, "disagree": 0, "too_close_to_tell": 4}, "on_each_pair's_order": {"agree": 19, "disagree": 0, "too_close_to_tell": 26}, "mean_difference": 3.49, "mean_absolute_difference_as_percent_of_the_mean_size": 73.7, "mean_absolute_difference_in_changes_between_members_as_percent_of_their_mean_size": 68.0}}}, {"quantity": "the saddle point's enthalpy over the separate reactants at 298 K, in kJ/mol", "methods_and_checks": ["Single points, in Gaussian bases, on PBE0-D3(BJ) structures, with shared vibrational and spin–orbit terms. CCSD(T) is in a triple-zeta basis, with MP2's correction to quadruple zeta. A member may never have been made. The check that follows covers only the members that are marked as within it. A check on 9 measured activation energies (of β-hydride elimination from alkyls of B, Al and Ga, and of the decay of SiH4, Si2H6 and GeH4) missed its marks, as only 5 gave a saddle in PBE0. With ωB97M-V added for such saddles, 9 of the same cases give one, and ωB97M-V is off by a mean of 10 kJ/mol (6.3%), and most on Si2H6, whose saddle lies under its products. Its changes between like molecules are 83% off, and too few are clear for a verdict. Any complex of the two reactants isn't calculated here. Where a Lewis acid meets a base such as NH3 or H2O, the barrier from their complex can be higher by 100 kJ/mol or more."], "members": [{"member": "Sc(OtBu)3", "note": "The saddle lies below the separate reactants, which first bind to each other. In enthalpy the saddle lies below the separate products, so parting those takes more than this barrier.", "ωB97M-V": -75.7, "PBE0-D3(BJ)": -79.4, "r²SCAN-D4": -82.0, "ωB97M(2)": -74.5}, {"member": "Y(OtBu)3", "note": "The saddle lies below the separate reactants, which first bind to each other. In enthalpy the saddle lies below the separate products, so parting those takes more than this barrier.", "ωB97M-V": -81.6, "PBE0-D3(BJ)": -85.2, "r²SCAN-D4": -89.3, "ωB97M(2)": -79.5}, {"member": "La(OtBu)3", "note": "The saddle lies below the separate reactants, which first bind to each other. In enthalpy the saddle lies below the separate products, so parting those takes more than this barrier.", "ωB97M-V": -65.4, "PBE0-D3(BJ)": -65.0, "r²SCAN-D4": -66.0, "ωB97M(2)": -63.8}, {"member": "B(OtBu)3", "ωB97M-V": 92.2, "PBE0-D3(BJ)": 88.8, "r²SCAN-D4": 84.4, "ωB97M(2)": 97.6}, {"member": "Al(OtBu)3", "note": "The saddle lies below the separate reactants, which first bind to each other. In enthalpy the saddle lies below the separate products, so parting those takes more than this barrier.", "ωB97M-V": -62.5, "PBE0-D3(BJ)": -69.1, "r²SCAN-D4": -74.3, "ωB97M(2)": -57.8, "CCSD(T)": -59.5}, {"member": "Ga(OtBu)3", "note": "The saddle lies below the separate reactants, which first bind to each other. In enthalpy the saddle lies below the separate products, so parting those takes more than this barrier.", "ωB97M-V": -35.6, "PBE0-D3(BJ)": -39.2, "r²SCAN-D4": -45.4, "ωB97M(2)": -31.0}, {"member": "In(OtBu)3", "note": "The saddle lies below the separate reactants, which first bind to each other. In enthalpy the saddle lies below the separate products, so parting those takes more than this barrier.", "ωB97M-V": -53.4, "PBE0-D3(BJ)": -55.3, "r²SCAN-D4": -61.2, "ωB97M(2)": -48.8}, {"member": "P(OtBu)3", "ωB97M-V": 170.6, "PBE0-D3(BJ)": 167.7, "r²SCAN-D4": 154.4, "ωB97M(2)": 174.5}, {"member": "Sb(OtBu)3", "ωB97M-V": 42.6, "PBE0-D3(BJ)": 36.9, "r²SCAN-D4": 30.0, "ωB97M(2)": 47.1}, {"member": "Bi(OtBu)3", "ωB97M-V": 19.3, "PBE0-D3(BJ)": 13.8, "r²SCAN-D4": 6.2, "ωB97M(2)": 23.7}], "agreement": {"margin": 4.0, "all methods": {"on_each_member's_sign": {"agree": 10, "disagree": 0}, "on_each_pair's_order": {"agree": 44, "disagree": 1}}, "PBE0-D3(BJ) against ωB97M-V": {"on_each_member's_sign": {"agree": 10, "disagree": 0}, "on_each_pair's_order": {"agree": 44, "disagree": 0, "too_close_to_tell": 1}, "mean_difference": -3.65, "mean_absolute_difference_as_percent_of_the_mean_size": 5.3, "mean_absolute_difference_in_changes_between_members_as_percent_of_their_mean_size": 2.4}, "r²SCAN-D4 against ωB97M-V": {"on_each_member's_sign": {"agree": 10, "disagree": 0}, "on_each_pair's_order": {"agree": 44, "disagree": 0, "too_close_to_tell": 1}, "mean_difference": -9.37, "mean_absolute_difference_as_percent_of_the_mean_size": 13.4, "mean_absolute_difference_in_changes_between_members_as_percent_of_their_mean_size": 5.3}, "ωB97M(2) against ωB97M-V": {"on_each_member's_sign": {"agree": 10, "disagree": 0}, "on_each_pair's_order": {"agree": 44, "disagree": 0, "too_close_to_tell": 1}, "mean_difference": 3.7, "mean_absolute_difference_as_percent_of_the_mean_size": 5.3, "mean_absolute_difference_in_changes_between_members_as_percent_of_their_mean_size": 1.7}}}]}